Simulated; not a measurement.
{"formula": "Cs2MgNp2Se6", "space_group": "C2/m", "property": "Bader charges", "method": {"name": "r²SCAN+rVV10, with Bader's analysis of the density", "program": "our DFT code", "known_error": "In our tests on over 100 crystals, our DFT code's and VASP's mean charges of an element differed by 0.01 e in the median, and by about 0.3 e at most, in perchlorates, where our DFT code's match a calculation with all the electrons."}, "notes": ["A Bader charge is not an oxidation state: in a salt it's usually smaller, and in an alloy it also counts how the atoms share the space.", "Our own script averages the atoms' charges, and gives any maximum of the density on a bond between two like atoms of a non-metal or metalloid to those atoms.", "The values leave out spin–orbit coupling.", "The remaining notes are on the crystal's structure and ground state.", "A partly filled 5f shell has several states in r²SCAN, and a calculation can end in one that is up to 0.1 eV per atom above the lowest, with another gap and another ranking of the magnetic orders.", "The ground state's moments on neptunium are the spins alone, without the orbital moments that spin–orbit coupling brings. The real moments on neptunium, and their order, may be quite different, or they may vanish.", "r²SCAN puts the filled 5f levels of neptunium too high and the empty ones too low, so the real gap may be much wider than r²SCAN's.", "r²SCAN+rVV10 can choose the wrong magnetic order, or give one to a crystal that really has none."], "caution": "Some of these results are doubtful; see the notes after them.", "values": {"mean_charges_e": null}, "structure": {"cell": {"a": 7.129, "b": 12.297, "c": 8.79, "beta": 105.46}, "sites": [["Cs", "4g", 0, 0.1657, 0], ["Mg", "2c", 0, 0, 0.5], ["Np", "4h", 0, 0.3332, 0.5], ["Se", "4i", 0.2717, 0, 0.3194], ["Se", "8j", 0.226, 0.1653, 0.6813]], "relaxed_in": "r²SCAN+rVV10", "starting_structure": "a calculated one from the Alexandria database"}, "ground_state": {"method": "r²SCAN+rVV10", "program": "our DFT code", "energy_above_hull_meV_per_atom": 24, "magnetic_order": "antiferromagnetic"}, "notes_on_the_results": {"notes": ["A run for this analysis departs from the ground state's: the energy differs by over 25 meV per atom. So one of the two isn't converged, or they are in different states. For that reason its figures, which follow, don't count as the crystal's values.", "Bader charges, in e, as each element's mean: Cs +0.80, Mg +1.69, Np +1.89 and Se −1.18.", "The atoms' regions have mean volumes, in Å³, of: Cs 38.4, Mg 6.5, Np 20.4 and Se 38.0. They leave out 5% of the cell, where the density is under 0.001 electrons per bohr³."]}, "run_times": {"this_property": ["Our DFT code, r²SCAN+rVV10 single point with Bader charges (22 atoms, 140 k-points, spin-polarised): 3.1 min on 32 vCPUs (Intel Xeon)."]}}